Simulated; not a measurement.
{"formula": "BaIn2Sn3", "space_group": "P6/mmm", "property": "optical response and colour of a metal", "method": {"name": "r²SCAN", "program": "dft", "known_error": "In our tests on 21 metals, its reflectance near 633 nm missed the measured one by 4 percentage points in the median, but by 19 to 28 in copper, TiN and AuAl₂, and in an earlier test by 38 in VN."}, "notes": ["The spectrum is that of independent particles, without local fields or spin–orbit coupling. The free electrons' damping isn't calculated, but taken as 0.1 eV. The transitions between bands are smeared by 0.1 eV, and their lifetimes, which would smooth peaks and dips, are left out.", "A reflectance is a flat surface's at normal incidence, and the colour is that of its mirror reflection in daylight. They and ε are means over polarisations. The film is free-standing and has that mean ε, and the sunlight is AM1.5G. The sphere is far smaller than the wavelength, and a value for a range is a mean over photon energy.", "The lowest plasmon is taken as the first energy at which ε₁ rises through zero with an ε₂ under 2, or under 5 if that zero is sharp. The strongest peak of energy loss can lie far higher. Over 8 eV ε₁ often grazes zero, so the plasmon can be many eV wide, and another zero could have counted. Its energy hasn't been tested against measurement.", "The remaining notes are on the crystal's structure and ground state.", "r²SCAN puts grey tin, the reference for Sn, about 0.1 eV per atom too far below white tin, the metal (against the real difference in Mehl et al., arXiv:2010.07168). So a metal's formation energy can be about 0.1 eV too high for each Sn atom, as our fit to measured intermetallics also finds, with a wide scatter. That changes its energy above the hull only where elemental Sn is a competing phase."], "values": {"unscreened_plasma_energy_of_free_electrons_eV": 6.92, "least_unscreened_plasma_energy_over_polarisations_eV": 5.71, "polarisation_of_plasmon_and_onset": "along c", "lowest_plasmon_eV": 10.94, "interband_onset_eV": null, "reflectance_percent": {"450 nm": 72, "550 nm": 75, "633 nm": 77, "650 nm": 77}, "permittivity_at_633_nm": {"ε1": -21, "ε2": 19}, "interband_ε2": {"0.5 eV": 118, "0.75 eV": 66, "1 eV": 32, "1.25 eV": 25, "1.5 eV": 22, "2 eV": 17, "3 eV": 7.9, "5 eV": 2.6}, "plasmonic_quality_−ε1/ε2_at_633_nm": 1.1, "colour_CIELAB": {"L*": 90, "a*": 0, "b*": 3, "C*": 3}, "sunlight_absorbed_by_an_opaque_piece_percent": 21, "daylight_through_a_10_nm_film_percent": 22, "width_of_hyperbolic_range_eV": 0.0, "absorption_of_a_small_sphere_in_water_um2_per_um3": {"400 to 700 nm": 13, "700 to 1350 nm": 2.6}, "mean_interband_ε2_from_800_to_2500_nm": 48}, "structure": {"cell": {"a": 6.493, "c": 5.164}, "sites": [["Ba", "1a", 0, 0, 0], ["In", "2c", "1/3", "2/3", 0], ["Sn", "3g", 0.5, 0, 0.5]], "relaxed_in": "r²SCAN", "starting_structure": "a calculated one from the Alexandria database"}, "ground_state": {"method": "r²SCAN", "program": "dft", "energy_above_hull_meV_per_atom": 173, "magnetic_order": "none"}, "notes_on_the_results": {"notes": ["The free electrons' plasma energy is 6.92 eV (5.7 across c and 8.9 along c). The plasmon is given for light polarised along c, where the crystal conducts best. With the transitions between bands, the lowest plasmon lies at 10.94 eV, where that polarisation's ε₁ rises through zero and ε₂, with the free electrons' part, is 0.12.", "For light polarised along c, the ε₂ of the transitions between bands is already over 1 at 0.3 eV, the lowest energy that is looked at, so no onset is given. A clear window, in which it stays under 1 just above the plasmon, is looked for only where the plasmon lies under 5 eV.", "At 633 nm, depending on the polarisation, it reflects 75% across c and 83% along c, a contrast of 8 points.", "The absorption of a small sphere of it in water has no strong, clear peak between 0.5 and 5 eV, but rises to 112 μm² per μm³ by 5 eV. The sphere's plasmon needs ε₁ near −3.5 and a small ε₂."]}, "run_times": {"this_property": ["r²SCAN single point with independent-particle optics (6 atoms, 441 k-points, 96 bands, k·p interpolation between the k-points): 29 s on 4 vCPUs (AMD EPYC)."]}}